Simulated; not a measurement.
{"material": "amorphous SiO₂/largely crystalline HfO₂ with an oxide layer of 75% Ge and 25% Sr", "family": "dipole layers between amorphous silica and largely crystalline hafnia", "design": {"dopant": "Ge", "codopant": "Sr", "share": 25}, "added_cations_1e14_per_cm2": {"Ge": 5.44, "Sr": 1.81}, "method": "Learned potentials made this structure. NEP89 quenched the two films, and PET-MAD relaxed them, and then, with every mass set to 25 u, melted the middle of the stack at 5000 K, held it at 3200 K for 4.5 ps, cooled it to 1400 K in 9 ps and then to 100 K, and relaxed it. r²SCAN at 500 eV (PAW, Γ point, dipole correction) then relaxed it for up to 12 steps, towards 0.12 eV/Å. Atoms tagged 0 stayed where the potentials put them, and those tagged 2 moved as one body. The undoped stacks' and crystalline oxides' values were calculated beforehand in the DFT code, with the same PAW files. A threshold shift is the vacuum step of a blank, which is the same stack with a layer of HfO₂, less this stack's.", "check_against_measurements": "This method missed its check: for six elements, differences between mean shifts were 0.32 V off, where 0.25 was allowed and predicting no change gives 0.44. That supports a large change's direction, and not its size. The other quantities are unchecked. No measured shift was compared for Ge. Measured with Sr alone, in other stacks: the most negative of five caps of unknown dose (Kirsch et al., Applied Physics Letters, 2008), whose shifts were 0.25 to 0.6 V in size (Sivasubramani et al., VLSI Symposium 2007).", "limits": "There is no silicon channel, gate metal or fixed charge, and the layer was put at the interface by hand. The potentials have no explicit long-range electrostatics. PET-MAD's energies favour large dipoles more than r²SCAN's do, so it probably exaggerates differences between layers. The slab's free faces can set its gap. The melt's height is fixed by an assumed volume for each oxide, which the added thickness mostly repeats.", "note": "This is one small glass. Its step scatters from glass to glass by 0.6 to 1.2 V, depending on the layer, so only the mean of many is a prediction. A state's shares are as the DFT code divides it among the atoms, and another division would give other shares.", "zero_of_the_shifts": "The blank only adds HfO₂ to HfO₂, which should shift nothing, yet its vacuum step lies 0.26 ± 0.05 V from that of the stack with no layer, for an unknown cause. So the zero of these shifts is unsure by about that much, and those from the blank were mostly more negative than the measured ones.", "threshold_shift_of_all_cells_V": {"mean": -0.5, "standard_error": 0.07, "cells": 128, "mean_from_the_stack_with_no_layer": -0.235}, "r2SCAN": {"vacuum_step_hafnia_less_silica_eV": -1.164, "slab_gap_eV": 3.402, "highest_filled_state_shares": {"Si": 0.01, "O": 0.95, "Hf": 0.0, "Ge": 0.03, "Sr": 0.01}, "lowest_empty_state_shares": {"Si": 0.05, "O": 0.62, "Hf": 0.04, "Ge": 0.26, "Sr": 0.03}, "threshold_shift_V": -0.677, "largest_force_left_eV_per_angstrom": 1.598, "dopants": {"Ge": {"effective_coordination_number": 4.09, "oxygen_bond_angstrom": 1.768, "share_of_its_oxygens_on_Si": 0.25, "share_of_its_oxygens_on_Hf": 0.45}, "Sr": {"effective_coordination_number": 5.79, "oxygen_bond_angstrom": 2.608, "share_of_its_oxygens_on_Si": 0.17, "share_of_its_oxygens_on_Hf": 0.58}}, "Si_O_Si_bridges": 45, "oxygens_on_one_Si": 6, "O_O_bonds": 0}, "structure_from_the_learned_potentials": {"cell_angstrom": [10.5, 10.5, 29.0], "elements": "Si O O O O Si Si O O O Si O Si O O Si Si O Si Si O O O O O O O Si O O Si O O O O O O O Si O Si Si O O Si O Si O O O O Si O O O O Si O O O Si O O Si O O Si O O Si Si Si O O O O Hf O O Hf Hf O O O O O Hf O O O O O Hf O O O Hf O O O O O O Hf O O Hf Hf Hf O O O O O Hf O O Hf Hf Hf O O Hf O O Hf O O O O Hf Hf O O Hf O Hf O Hf Hf O Hf Hf O O O O O Ge Sr O O Sr Ge O Ge Ge O O O O Ge O Ge O O", "tags": "1111101001001000110101010100110100111100100110101001001000011110010110111121112112111211121211222122111121221212211111122222212121221122221222221111111111111111111111", "positions_angstrom": [[8.499, 2.43, 14.062], [6.877, 9.262, 12.09], [2.789, 9.062, 11.369], [9.307, 9.65, 11.474], [9.695, 3.42, 14.436], [1.683, 9.349, 5.881], [9.22, 6.679, 9.62], [3.358, 4.165, 8.476], [4.925, 0.256, 5.638], [8.35, 7.539, 10.687], [9.61, 0.079, 6.065], [5.833, 0.377, 8.105], [4.209, 1.859, 11.25], [0.012, 7.313, 8.757], [5.95, 8.423, 5.309], [5.747, 9.278, 8.375], [8.096, 2.035, 9.988], [2.828, 1.269, 11.806], [7.364, 8.308, 6.153], [6.433, 3.738, 12.054], [2.105, 6.207, 7.724], [0.528, 4.623, 12.608], [8.967, 1.576, 5.887], [8.968, 1.173, 13.159], [4.511, 8.769, 7.43], [5.563, 9.117, 9.946], [7.072, 8.589, 7.736], [4.584, 9.181, 5.835], [7.298, 0.651, 10.245], [5.812, 7.956, 13.965], [1.116, 0.447, 8.186], [4.911, 3.225, 11.747], [8.209, 4.13, 6.577], [3.106, 8.949, 5.158], [3.349, 9.458, 16.4], [1.316, 6.927, 11.571], [7.322, 3.289, 10.727], [5.203, 0.658, 11.695], [8.014, 2.541, 6.809], [8.266, 6.064, 8.477], [8.309, 8.521, 11.989], [0.682, 6.831, 7.352], [0.907, 7.991, 6.274], [0.777, 0.25, 12.298], [6.236, 10.195, 10.971], [1.533, 2.036, 8.171], [9.774, 0.627, 11.887], [8.243, 2.182, 8.381], [1.667, 4.802, 10.128], [2.145, 10.183, 7.192], [6.48, 2.259, 6.401], [1.982, 10.489, 11.259], [10.131, 0.107, 7.622], [10.202, 5.732, 6.696], [7.247, 3.129, 13.324], [7.892, 6.78, 5.984], [8.597, 5.654, 6.928], [3.987, 2.076, 7.211], [8.492, 9.428, 5.745], [9.765, 5.494, 10.558], [0.706, 5.434, 11.271], [3.39, 6.707, 9.928], [9.551, 1.723, 10.683], [5.31, 1.259, 6.842], [0.48, 10.253, 5.187], [3.853, 1.953, 9.682], [3.064, 2.584, 8.409], [1.392, 0.003, 9.731], [3.743, 6.865, 12.555], [2.675, 5.5, 9.044], [2.843, 7.428, 11.313], [0.595, 4.268, 14.201], [0.128, 2.621, 19.99], [7.329, 2.562, 19.852], [1.971, 9.184, 22.029], [9.106, 2.789, 17.902], [7.171, 9.264, 18.272], [5.512, 0.204, 18.105], [8.97, 9.184, 22.027], [3.775, 9.322, 18.436], [2.001, 6.753, 19.766], [3.721, 8.858, 23.842], [3.776, 7.852, 19.967], [2.01, 8.132, 18.263], [0.143, 0.032, 20.1], [1.967, 1.212, 21.827], [0.253, 4.152, 18.589], [7.231, 9.328, 16.051], [3.779, 5.325, 20.071], [5.47, 3.933, 22.027], [9.004, 5.287, 18.317], [8.971, 3.936, 22.031], [5.471, 6.743, 19.663], [8.962, 0.256, 17.94], [3.72, 1.166, 23.782], [0.219, 6.418, 23.792], [3.722, 10.297, 22.311], [1.891, 3.29, 14.232], [7.22, 6.416, 23.787], [1.971, 3.936, 22.026], [0.203, 7.785, 19.946], [7.301, 0.016, 20.055], [3.74, 0.073, 20.125], [5.459, 1.489, 19.692], [0.223, 3.606, 23.841], [7.185, 7.853, 19.853], [5.47, 7.712, 23.417], [0.219, 10.299, 22.312], [7.258, 4.033, 18.406], [7.219, 3.607, 23.843], [1.893, 2.945, 18.27], [0.219, 8.86, 23.84], [8.968, 1.213, 21.831], [3.68, 2.564, 19.982], [3.641, 4.019, 18.435], [0.628, 9.355, 16.386], [8.967, 8.195, 18.167], [8.976, 1.406, 19.753], [8.93, 6.751, 19.705], [8.97, 7.713, 23.418], [8.971, 6.464, 21.833], [3.722, 6.416, 23.789], [5.47, 2.461, 23.417], [5.468, 1.212, 21.831], [0.22, 1.166, 23.784], [1.945, 1.534, 19.758], [7.218, 8.858, 23.842], [0.473, 1.471, 16.176], [5.468, 6.46, 21.834], [4.813, 5.692, 14.887], [8.97, 2.461, 23.417], [1.969, 7.714, 23.421], [5.529, 5.549, 17.89], [7.106, 5.31, 20.1], [0.221, 5.051, 22.318], [5.471, 9.183, 22.025], [3.721, 5.05, 22.316], [7.221, 1.165, 23.788], [0.223, 9.202, 18.417], [7.221, 5.048, 22.316], [1.969, 6.464, 21.836], [1.97, 2.461, 23.413], [7.222, 10.299, 22.314], [3.72, 3.607, 23.841], [1.857, 5.471, 18.209], [5.446, 8.166, 18.089], [7.372, 6.58, 15.815], [0.688, 5.483, 15.199], [1.857, 0.155, 16.378], [5.349, 0.528, 15.455], [7.005, 4.021, 16.391], [6.256, 5.362, 12.348], [2.298, 6.859, 16.042], [7.344, 8.047, 14.872], [8.061, 1.659, 15.472], [3.318, 2.995, 15.177], [5.237, 6.426, 13.321], [3.042, 1.371, 15.905], [8.529, 7.975, 13.521], [5.429, 2.996, 18.317], [3.502, 4.208, 16.45], [6.07, 5.427, 16.116], [4.8, 2.608, 14.453], [9.338, 1.479, 16.66], [0.258, 5.295, 20.229], [1.944, 0.199, 18.233]]}, "structure_after_r2SCAN": {"cell_angstrom": [10.5, 10.5, 29.0], "elements": "Si O O O O Si Si O O O Si O Si O O Si Si O Si Si O O O O O O O Si O O Si O O O O O O O Si O Si Si O O Si O Si O O O O Si O O O O Si O O O Si O O Si O O Si O O Si Si Si O O O O Hf O O Hf Hf O O O O O Hf O O O O O Hf O O O Hf O O O O O O Hf O O Hf Hf Hf O O O O O Hf O O Hf Hf Hf O O Hf O O Hf O O O O Hf Hf O O Hf O Hf O Hf Hf O Hf Hf O O O O O Ge Sr O O Sr Ge O Ge Ge O O O O Ge O Ge O O", "tags": "1111101001001000110101010100110100111100100110101001001000011110010110111121112112111211121211222122111121221212211111122222212121221122221222221111111111111111111111", "positions_angstrom": [[8.356, 2.054, 13.854], [7.079, 9.274, 12.088], [2.667, 8.9, 11.437], [9.624, 9.423, 11.442], [9.764, 2.723, 14.199], [1.683, 9.349, 5.881], [9.242, 6.645, 9.605], [3.358, 4.165, 8.476], [4.925, 0.256, 5.638], [8.307, 7.555, 10.543], [9.61, 0.079, 6.065], [5.833, 0.377, 8.105], [4.322, 1.782, 11.235], [0.012, 7.313, 8.757], [5.95, 8.423, 5.309], [5.747, 9.278, 8.375], [8.216, 1.834, 9.918], [3.159, 0.871, 11.833], [7.364, 8.308, 6.153], [6.481, 3.586, 11.916], [2.105, 6.207, 7.724], [0.523, 4.479, 12.713], [8.967, 1.576, 5.887], [8.666, 0.973, 12.687], [4.511, 8.769, 7.43], [5.619, 9.074, 9.955], [7.072, 8.589, 7.736], [4.584, 9.181, 5.835], [7.635, 0.323, 10.037], [5.994, 7.628, 13.75], [1.116, 0.447, 8.186], [4.905, 3.246, 11.646], [8.209, 4.13, 6.577], [3.106, 8.949, 5.158], [3.515, 8.675, 15.9], [1.332, 6.753, 11.755], [7.376, 3.007, 10.677], [5.61, 0.84, 11.378], [8.014, 2.541, 6.809], [8.266, 6.064, 8.477], [8.458, 8.425, 11.885], [0.682, 6.831, 7.352], [0.907, 7.991, 6.274], [0.854, 0.413, 12.228], [6.463, 10.125, 10.873], [1.533, 2.036, 8.171], [9.845, 0.501, 11.708], [8.243, 2.182, 8.381], [1.641, 4.79, 10.131], [2.145, 10.183, 7.192], [6.48, 2.259, 6.401], [2.035, 10.395, 11.246], [10.131, 0.107, 7.622], [10.202, 5.732, 6.696], [7.235, 3.056, 13.257], [7.892, 6.78, 5.984], [8.597, 5.654, 6.928], [3.987, 2.076, 7.211], [8.492, 9.428, 5.745], [9.76, 5.501, 10.624], [0.688, 5.309, 11.345], [3.366, 6.675, 9.957], [9.729, 1.596, 10.488], [5.31, 1.259, 6.842], [0.48, 10.253, 5.187], [3.739, 1.958, 9.733], [3.064, 2.584, 8.409], [1.466, -0.052, 9.71], [3.763, 6.712, 12.562], [2.675, 5.5, 9.044], [2.81, 7.3, 11.371], [0.655, 3.597, 14.142], [0.35, 1.927, 19.352], [7.575, 1.822, 19.332], [2.19, 8.412, 21.496], [9.319, 2.085, 17.32], [7.373, 8.546, 17.873], [5.674, -0.528, 17.602], [9.188, 8.412, 21.494], [3.984, 8.573, 17.927], [2.239, 5.998, 19.262], [3.94, 8.086, 23.308], [3.994, 7.116, 19.463], [2.205, 7.403, 17.784], [0.37, -0.699, 19.596], [2.186, 0.44, 21.294], [0.526, 3.515, 17.852], [7.491, 8.74, 15.753], [4.023, 4.573, 19.588], [5.689, 3.16, 21.494], [9.202, 4.576, 17.781], [9.19, 3.164, 21.498], [5.681, 5.999, 19.172], [9.182, -0.458, 17.474], [3.939, 0.393, 23.248], [0.438, 5.645, 23.259], [3.941, 9.525, 21.778], [2.029, 2.767, 13.8], [7.439, 5.644, 23.254], [2.19, 3.164, 21.493], [0.418, 7.047, 19.456], [7.496, -0.707, 19.563], [3.914, -0.67, 19.591], [5.67, 0.755, 19.175], [0.442, 2.834, 23.308], [7.398, 7.096, 19.397], [5.689, 6.94, 22.884], [0.438, 9.527, 21.779], [7.498, 3.294, 17.901], [7.438, 2.834, 23.31], [2.123, 2.2, 17.667], [0.438, 8.088, 23.307], [9.187, 0.44, 21.298], [3.873, 1.823, 19.433], [3.87, 3.273, 17.905], [0.812, 8.482, 15.867], [9.164, 7.466, 17.696], [9.227, 0.725, 19.243], [9.149, 5.999, 19.194], [9.188, 6.94, 22.885], [9.19, 5.691, 21.3], [3.94, 5.644, 23.256], [5.688, 1.688, 22.884], [5.687, 0.439, 21.298], [0.439, 0.394, 23.251], [2.13, 0.817, 19.203], [7.437, 8.085, 23.309], [0.54, 0.576, 15.537], [5.687, 5.687, 21.301], [4.936, 5.219, 14.551], [9.189, 1.689, 22.884], [2.188, 6.941, 22.888], [5.719, 4.822, 17.405], [7.328, 4.552, 19.582], [0.44, 4.279, 21.785], [5.69, 8.41, 21.492], [3.94, 4.278, 21.783], [7.44, 0.393, 23.255], [0.419, 8.454, 17.958], [7.44, 4.276, 21.782], [2.188, 5.691, 21.303], [2.189, 1.689, 22.88], [7.44, 9.527, 21.781], [3.939, 2.835, 23.308], [2.234, 4.746, 17.697], [5.668, 7.431, 17.605], [7.565, 5.904, 15.306], [0.736, 4.368, 15.6], [1.97, -0.651, 15.835], [5.427, -0.391, 14.861], [7.201, 3.357, 15.877], [6.4, 5.239, 12.064], [2.26, 6.321, 15.519], [7.565, 7.478, 14.594], [8.046, 0.991, 15.094], [3.467, 2.178, 14.632], [5.321, 6.156, 13.098], [3.104, 0.518, 15.198], [8.732, 7.632, 13.275], [5.682, 2.273, 17.843], [3.878, 3.292, 15.916], [6.244, 4.767, 15.666], [4.881, 1.73, 13.804], [9.449, 0.73, 16.138], [0.512, 4.536, 19.624], [2.082, -0.524, 17.669]]}, "run_times": ["melt and quench of 2 cells with the learned potential PET-MAD, 64 runs (166 atoms): 2,012 to 7,295 s each on 4 vCPUs (AMD EPYC, Intel Xeon).", "r²SCAN relaxation, 128 runs (166 atoms): 103 to 1,021 s each on 16 vCPUs (AMD EPYC, Intel Xeon).", "HSE06 single point, 4 runs (166 atoms): 735 to 802 s each on 16 vCPUs (AMD EPYC, Intel Xeon)."]}